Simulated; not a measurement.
{"film": "amorphous TiSi₂O₆", "guest": "Ru", "charge": "+2", "method": "Plane-wave PAW DFT in our DFT code, at Γ, in fixed periodic cells with one added atom of the guest. Many starts were proposed by a learned potential, and r²SCAN found every structure here, with a cutoff of 330 eV, coarse grids and a held total spin. Energies are single points at those structures, with a free spin and the program's search for lower electronic states, in r²SCAN, r²SCAN+rVV10 and PBEsol at 570 eV, and in HSE06 and DD-PBE0 at 510 eV. (The cutoffs are smooth, and the program's warnings quote their upper ends, 10% higher.) Another method may prefer another site, spin or path than r²SCAN's. DD-PBE0 is PBE0 with 1/ε∞ of exact exchange, here 0.37. A full shell with a wide gap was tested for a magnetic state only in r²SCAN. There is no spin–orbit coupling, and no thermal or zero-point term. A cell's highest filled and lowest empty Kohn–Sham levels are given where they lie at the guest, shifted for its images, which can put them outside the gap.", "cells": "The film is modelled by 5 periodic cells, with no surface, which were chosen from 8 for a low energy and a wide gap. They were quenched from the melt, with springs to keep hot anions from pairing: 3 by the learned potential NEP89, under 1 GPa, at a median of about 10 K/ps and 2 by the learned potential PET-MAD-S 1.6 at a median of about 300 K/ps. The learned potential PET-MAD-S 1.6 then annealed each briefly and kept whichever of 210 or more local disturbances lowered it, and r²SCAN+rVV10 relaxed it to zero stress. This record uses 2 of them.", "check_against_measurements": "This film and charge haven't been checked. In the method's main check, which it missed, singly charged ions' barriers in SiO₂ and As₂Se₃ were about a quarter too low. Six looser comparisons were from 56% too low to 31% too high, and four disputed or doubtful measurements were missed by factors of 2 to 9.", "known_errors": "Cells' barriers scatter by a median 21% of their mean. A missed chain leaves a barrier too high, and a missed site too low. Searched twice as hard from another seed, 11 barriers under 2.8 eV moved by a mean of 7% (37% at worst). Higher ones are usually too high: 11 moved by a mean of 12% (39% at worst), mostly downwards. The RPA, at r²SCAN's structures, differed from 113 full shells' barriers by a mean of 4%, and VASP's r²SCAN from 14 barriers by 1%. In cells four times as large, 9 barriers at charge +1 moved by a mean of 1.4%, and 3 other saddles weren't found again. Real films have rarer and deeper traps, and other defects, than a few small cells do.", "film_alone": {"atoms_in_a_cell": {"O": 72, "Si": 24, "Ti": 12}, "density_g_per_cm3": 2.47, "r²SCAN_permittivity_at_Γ_as_a_median_of_three_cells": {"static": 5.7, "optical": 2.7}, "gap_at_Γ_eV": {"r²SCAN": 3.78, "r²SCAN+rVV10": 3.78, "PBEsol": 3.38, "HSE06": 5.08, "DD-PBE0": 7.1}}, "definitions": "A cell's barrier is the highest top on the lowest chain of hops found that takes the guest from its lowest site to a site at least 10 Å away, and counts from the lowest site. The search, in r²SCAN, pulled the guest from the low sites in many directions, ran elastic bands between some of them, converged the saddles that mattered, and relaxed to both sides of each. The other methods were run only at the first site and r²SCAN's one or two highest tops, so they can miss their own highest. It's that atom's own barrier, with no field and no other defect. The charge is the whole cell's, and the barrier has no correction for its images. The film's strain energy is that of its atoms as they stand, with the guest taken away, over the untouched film. Its lasting change compares the last site with the first, each emptied and relaxed. Two of the film's atoms count as bonded up to 0.33 Å over their covalent radii's sum, unless both are Si, Ge, B or P and they share two or more N, O or C neighbours. A bond is listed as broken or made only if their distance also changes by over 0.5 Å, and a metal's contacts with metals, Si or Ge aren't listed.", "this_charge's_mean_energy_over_the_stablest_at_mid-gap_eV": {"r²SCAN": 0.0, "HSE06": 0.0}, "mean_barrier_eV": {"r²SCAN": 2.1, "r²SCAN+rVV10": 2.11, "PBEsol": 2.26, "HSE06": 2.08, "DD-PBE0": 2.08}, "methods_spread_percent_of_r²SCAN's": 9, "methods_agree_on_the_cells'_order": true, "rates": {"about": "log₁₀ of the rate a second of such a move, from each method's mean barrier, with an assumed prefactor of 10¹³ a second, no field, and the film and the charge unchanged. An error of 0.2 eV is 1.5 powers of ten at 400 °C.", "100 °C": {"r²SCAN": -15.4, "r²SCAN+rVV10": -15.5, "PBEsol": -17.5, "HSE06": -15.1, "DD-PBE0": -15.1, "r²SCAN's_slowest_and_fastest_cells": [-28.1, -2.7]}, "400 °C": {"r²SCAN": -2.7, "r²SCAN+rVV10": -2.8, "PBEsol": -3.9, "HSE06": -2.6, "DD-PBE0": -2.6, "r²SCAN's_slowest_and_fastest_cells": [-9.8, 4.3]}}, "by_cell": {"cell 1": {"search": "11 paths that a learned potential proposed, 1331 pulls (8 of them drawing together atoms of the film that had lost a bond) and 41 bands met 582 sites and 154 converged saddles, in 47,648 force calls, of which the last 14,621 gained little or nothing.", "barrier_eV": {"r²SCAN": 3.04, "r²SCAN+rVV10": 3.05, "PBEsol": 3.36, "HSE06": 2.99, "DD-PBE0": 2.89}, "r²SCAN": {"lowest_site": {"film's_bonds_changed": {"broken": {"Si–O": 1, "Ti–O": 2}, "made": {"Ti–O": 3}}, "neighbours_Å": "O 1.97, O 1.99, O 2.04, O 2.06, O 2.11, O 2.16", "guest's_Bader_charge_e": 1.39, "cell's_moment_μB": 0, "highest_filled_level": {"over_the_film's_valence_edge_eV": 0.81, "share_on_the_guest": 0.65}, "film's_strain_energy_eV": 3.65, "atoms_within_3.6_Å_of_the_guest_xyz": "O -1.94 -0.31 0.03; O 0.05 -0.73 1.85; O 0.13 -1.97 -0.53; O -0.08 0.61 -1.96; O -0.17 1.97 0.73; O 2.16 0.10 0.07; Ti 1.82 -1.77 0.27; Ti -0.20 2.39 -1.16; Ti -0.24 0.19 3.28; Ti -3.14 0.11 1.17; Si 0.66 2.76 1.89; O -1.98 2.55 -1.26; Ti -1.09 -2.90 -1.58; Si 3.34 0.77 -0.88"}, "highest_top": {"distance_from_the_lowest_site_Å": 4.8, "film's_bonds_changed_since_then": {"broken": {"Ti–O": 3}, "made": {"Si–O": 1, "Ti–O": 3}}, "neighbours_Å": "O 1.99, O 2.06, O 2.32, O 2.35, O 2.50", "guest's_Bader_charge_e": 1.2, "cell's_moment_μB": 0.0, "guest's_Hirshfeld_moment_μB": 0.01, "highest_filled_level": {"over_the_film's_valence_edge_eV": -0.31, "share_on_the_guest": 0.74}, "lowest_empty_level": {"over_the_film's_valence_edge_eV": 1.38, "share_on_the_guest": 0.72}, "film's_strain_energy_eV": 2.37, "atoms_within_3.6_Å_of_the_guest_xyz": "O 1.33 -1.39 0.51; O -0.07 -1.04 -1.77; O -2.12 -0.85 -0.38; O 0.09 0.62 2.27; O 2.08 0.43 -1.32; Si -1.41 -1.95 -1.40; Ti 0.84 0.30 -2.70; O -0.23 1.70 -2.58; Ti 3.01 -0.78 -0.25; O -2.79 1.59 0.23; Si 1.26 -2.52 1.72; O 2.18 2.23 1.24; Si -0.46 -0.59 3.28; O 0.16 -2.00 2.76; Si -3.37 0.26 -0.54; O -1.06 -3.25 -0.54; Ti 0.89 2.35 2.40"}, "hops": [{"top_eV": 2.86, "neighbours_at_the_top_Å": "O 1.87, O 1.88, O 2.04, O 2.52", "next_site_eV": 0.52, "neighbours_there_Å": "O 2.00, O 2.02, O 2.11, O 2.13, O 2.26, O 2.29", "guest_moves_Å": 2.7, "film's_largest_move_Å": 1.6, "lesser_sites_passed": 4}, {"top_eV": 3.04, "neighbours_at_the_top_Å": "O 2.04, O 2.10, O 2.17, O 2.23, O 2.24, O 2.54, Ti 2.58", "next_site_eV": 0.3, "neighbours_there_Å": "O 1.99, O 2.05, O 2.12, O 2.15, O 2.18, O 2.19", "guest_moves_Å": 3.7, "film's_largest_move_Å": 1.3, "lesser_sites_passed": 6}, {"top_eV": 2.64, "top_is": "the highest point of a pull or a band, as no saddle converged", "neighbours_at_the_top_Å": "O 1.96, O 2.14, O 2.18, O 2.19, O 2.36", "next_site_eV": 1.85, "neighbours_there_Å": "O 2.12, O 2.13, O 2.15, O 2.16, O 2.31, O 2.65", "guest_moves_Å": 3.0, "film's_largest_move_Å": 0.9, "lesser_sites_passed": 2}, {"top_eV": 3.04, "neighbours_at_the_top_Å": "O 1.99, O 2.06, O 2.32, O 2.35, O 2.50", "next_site_eV": 1.52, "neighbours_there_Å": "O 1.99, O 2.09, O 2.13, O 2.13, O 2.24, O 2.31, Ti 2.50", "guest_moves_Å": 3.9, "film's_largest_move_Å": 1.3, "lesser_sites_passed": 7}, {"top_eV": 2.92, "neighbours_at_the_top_Å": "O 2.05, O 2.12, O 2.21, O 2.29, O 2.31", "next_site_eV": 1.08, "neighbours_there_Å": "O 1.99, O 2.00, O 2.06, O 2.10, O 2.19, Ti 2.46", "guest_moves_Å": 5.5, "film's_largest_move_Å": 1.4, "lesser_sites_passed": 15}, {"top_eV": 2.21, "neighbours_at_the_top_Å": "O 1.90, O 2.02, O 2.10", "next_site_eV": 2.12, "neighbours_there_Å": "O 1.98, O 2.04, O 2.06, O 2.09, O 2.20, Ti 2.57", "guest_moves_Å": 3.8, "film's_largest_move_Å": 2.1, "lesser_sites_passed": 5}], "film's_bonds_changed_at_the_end": {"broken": {"Ti–O": 3}, "made": {"Ti–O": 1}}, "lasting_change_in_the_film_eV": -0.78}}, "cell 2": {"search": "336 pulls and 13 bands met 136 sites and 41 converged saddles, in 11,049 force calls, of which the last 4,012 gained little or nothing.", "barrier_eV": {"r²SCAN": 1.16, "r²SCAN+rVV10": 1.17, "PBEsol": 1.15, "HSE06": 1.18, "DD-PBE0": 1.26}, "r²SCAN": {"lowest_site": {"film's_bonds_changed": {"made": {"Ti–O": 2}}, "neighbours_Å": "O 1.96, O 2.00, O 2.09, O 2.14", "guest's_Bader_charge_e": 1.22, "cell's_moment_μB": 2.0, "guest's_Hirshfeld_moment_μB": 1.76, "highest_filled_level": {"over_the_film's_valence_edge_eV": 0.45, "share_on_the_guest": 0.83}, "lowest_empty_level": {"over_the_film's_valence_edge_eV": 1.78, "share_on_the_guest": 0.72}, "film's_strain_energy_eV": 2.64, "atoms_within_3.6_Å_of_the_guest_xyz": "O -1.35 -0.01 1.43; O 1.32 0.75 1.30; O -1.14 -1.13 -1.33; O 1.00 0.10 -1.89; Si 0.16 -1.30 -2.30; Ti -0.20 1.53 2.15; Si -2.98 -0.40 1.35; O 1.15 -2.50 -1.92; O -3.37 -0.27 -0.22; O -1.22 2.85 1.51; Si 2.60 0.32 -2.39"}, "highest_top": {"distance_from_the_lowest_site_Å": 4.2, "film's_bonds_changed_since_then": "none", "neighbours_Å": "O 2.02, O 2.08, O 2.17, O 2.21, O 2.37, Ti 2.57", "guest's_Bader_charge_e": 1.23, "cell's_moment_μB": 2.0, "guest's_Hirshfeld_moment_μB": 1.7, "highest_filled_level": {"over_the_film's_valence_edge_eV": 0.11, "share_on_the_guest": 0.72}, "lowest_empty_level": {"over_the_film's_valence_edge_eV": 1.36, "share_on_the_guest": 0.59}, "film's_strain_energy_eV": 2.47, "atoms_within_3.6_Å_of_the_guest_xyz": "O -0.81 -0.12 1.84; O -1.62 -1.07 -0.75; O 0.97 0.99 -1.67; O 1.94 -0.89 0.56; O 0.72 -1.57 -1.62; Ti 2.22 -0.37 -1.24; Ti -2.07 -1.32 1.09; Si -0.81 -2.17 -1.79; O -1.51 -2.92 1.43"}, "hops": [{"top_eV": 0.55, "neighbours_at_the_top_Å": "O 1.96, O 2.15, O 2.21, O 2.35, O 2.49", "next_site_eV": 0.02, "neighbours_there_Å": "O 1.98, O 2.07, O 2.14, O 2.25, O 2.58", "guest_moves_Å": 1.6, "film's_largest_move_Å": 0.5}, {"top_eV": 1.16, "neighbours_at_the_top_Å": "O 2.02, O 2.08, O 2.17, O 2.21, O 2.37, Ti 2.57", "next_site_eV": 0.5, "neighbours_there_Å": "O 2.06, O 2.08, O 2.10, O 2.34, O 2.45", "guest_moves_Å": 4.2, "film's_largest_move_Å": 0.7, "lesser_sites_passed": 5}, {"top_eV": 0.84, "neighbours_at_the_top_Å": "O 1.99, O 2.03, O 2.21", "next_site_eV": 0.27, "neighbours_there_Å": "O 2.01, O 2.06, O 2.08, O 2.20", "guest_moves_Å": 2.3, "film's_largest_move_Å": 0.8, "lesser_sites_passed": 2}, {"top_eV": 0.68, "neighbours_at_the_top_Å": "O 2.02, O 2.08, O 2.18, O 2.67", "next_site_eV": 0.42, "neighbours_there_Å": "O 1.99, O 2.07, O 2.12, O 2.15", "guest_moves_Å": 1.2, "film's_largest_move_Å": 0.7, "lesser_sites_passed": 1}, {"top_eV": 0.97, "neighbours_at_the_top_Å": "O 2.08, O 2.09, O 2.28, O 2.44, O 2.60", "next_site_eV": 0.31, "neighbours_there_Å": "O 2.07, O 2.08, O 2.13, O 2.16", "guest_moves_Å": 2.5, "film's_largest_move_Å": 1.0, "lesser_sites_passed": 5}, {"top_eV": 1.0, "neighbours_at_the_top_Å": "O 2.03, O 2.08, O 2.16, O 2.59", "next_site_eV": 0.47, "neighbours_there_Å": "O 2.00, O 2.05, O 2.15, O 2.18", "guest_moves_Å": 2.8, "film's_largest_move_Å": 0.9, "lesser_sites_passed": 2}], "film's_bonds_changed_at_the_end": {"broken": {"Ti–O": 2}}, "lasting_change_in_the_film_eV": 0.0}}}, "doubts": ["Some of these results are doubtful; see the notes after them."], "notes_on_the_results": {"doubts": ["At the highest top in cell 1, the state in HSE06 and DD-PBE0 has a moment of about 2 μB, but the structure was found with 0."]}, "run_times": ["further relaxations at one charge, in r²SCAN at the searches' cutoff, in our DFT code, 2 runs (109 atoms): 118 to 315 s each on one H100.", "a stretch of the search for hops, in r²SCAN at the searches' cutoff, in our DFT code, 5 runs (109 atoms): 377 to 4,235 s each on one H100.", "searches for saddles and their ends with a learned potential, and not DFT, 2 runs (109 atoms): 631 to 704 s each on one shared H100.", "saddles from proposed paths, in r²SCAN at the searches' cutoff, in our DFT code (109 atoms): 274 s on one H100.", "single points in r²SCAN, with the search for lower states, in our DFT code, 7 runs (108 to 109 atoms): 173 to 2,466 s each on 8 vCPUs (AMD EPYC 9755, Intel Xeon 6975P-C).", "single points in r²SCAN, then r²SCAN+rVV10, then PBEsol, with the search for lower states, in our DFT code, 6 runs (109 atoms): 229 to 2,100 s each on 8 vCPUs (AMD EPYC 9755, Intel Xeon Platinum 8488C).", "single points in HSE06, then DD-PBE0, with the search for lower states, in our DFT code, 6 runs (109 atoms): 39 to 98 s each on one H100.", "relaxations of the film with the guest taken out, in r²SCAN at the searches' cutoff, in our DFT code, 2 runs (108 atoms): 287 to 335 s each on 4 vCPUs (AMD EPYC 9755).", "bands that could complete a lower chain, in r²SCAN at the searches' cutoff, in our DFT code (109 atoms): 75 s on one H100."]}